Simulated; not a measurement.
{"formula": "Er3Rh4Ge13", "space_group": "Pm-3n", "property": "relaxed structure and formation energy", "method": {"name": "r²SCAN", "program": "our DFT code", "known_error": "On compounds of trivalent lanthanides with 4f in the core in our tests, it missed measured volumes by 1.5% and five formation enthalpies by 0.1 eV per atom on average. Its competing phases and elements may have used any of our builds. Put on one zero, their energies agreed within 0.13 meV per atom in nine of ten, but about one magnetic run in fifty ended in another state."}, "notes": ["A learned potential took the relaxation's first steps, and DFT finished it. No distortion of lower symmetry was looked for, except any that an order of spins or orbitals brings, so the crystal may be unstable against one.", "The hull is built from a list of measured and predicted phases of these elements, in the same method. Most of those were relaxed by a learned potential and then loosely by DFT, which in a few left the potential's cell as it was.", "The states at the Fermi level are averaged over about 0.1 eV.", "A label such as Ge1 counts that element's sites, in the structure's order.", "The formation energy is relative to hcp Er (taken without spin, though weak 5d moments would lower that metal by about 20 meV per atom in r²SCAN with 4f frozen), fcc Rh and diamond Ge.", "Our list of phases has no other structure of this formula, so none was compared.", "Er is calculated as trivalent, with its 4f electrons held in the core, so their moment and levels are left out. Its PAW file is pslibrary's, regenerated with an added f projector that was set by agreement with VASP.", "Holding 4f in the core leaves false steps in formation energy from one lanthanide to the next. The energy above the hull mostly cancels these steps. A frozen 4f shell overstates the lanthanides' contraction."], "structure": {"cell": {"a": 8.926}, "sites": [["Er", "6c", 0.25, 0, 0.5], ["Rh", "8e", 0.25, 0.25, 0.25], ["Ge", "2a", 0, 0, 0], ["Ge", "24k", 0, 0.1463, 0.3098]], "relaxed_in": "r²SCAN", "before_relaxation": {"source": "a calculated one from the Materials Project", "space_group": "Pm-3n", "cell": {"a": 9.026}, "sites": [["Er", "6c", 0.25, 0, 0.5], ["Rh", "8e", 0.25, 0.25, 0.25], ["Ge", "2a", 0, 0, 0], ["Ge", "24k", 0, 0.1469, 0.3103]]}}, "values": {"formation_energy_eV_per_atom": -0.516, "energy_above_hull_meV_per_atom": 73, "band_gap_eV": 0.0, "states_at_fermi_level_per_eV_per_atom": 0.27, "unenhanced_sommerfeld_coefficient_mJ_per_K2_per_mol_of_atoms": 0.64, "density_g_per_cm3": 8.68, "volume_Å3_per_atom": 17.78, "magnetic_order_without_4f_moments": "none", "dimensions_of_bonding": 3, "is_polar": false, "nearest_neighbours_Å": {"Rh–Ge": 2.47, "Ge–Ge": 2.61, "Er–Ge": 3.09}, "neighbours": {"Er": "12 Ge (8 at 3.09 and 4 at 3.20 Å) and 4 Rh at 3.16 Å", "Rh": "6 Ge at 2.47 Å and 3 Er at 3.16 Å", "Ge1": "12 Ge at 3.06 Å [distorted icosahedron]", "Ge2": "2 Rh at 2.47 Å, 4 Ge (1 at 2.61, 2 at 3.03 and 1 at 3.06 Å) and 3 Er (2 at 3.09 and 1 at 3.20 Å)"}, "lowest_mixture_of_other_formulas": [{"formula": "ErRhGe2", "space_group": "Immm", "share_of_atoms": 0.4, "formation_energy_eV_per_atom": -0.883, "structure_is_by_analogy": true}, {"formula": "Ge", "share_of_atoms": 0.35}, {"formula": "ErRh2Ge2", "space_group": "I4/mmm", "share_of_atoms": 0.25, "formation_energy_eV_per_atom": -0.941, "structure_is_from": "the Materials Project"}], "energy_above_that_mixture_meV_per_atom": 73}, "notes_on_the_results": {"notes": ["The relaxed crystal is itself among the listed phases, one from the Materials Project, and the Materials Project or the COD lists a sample in its space group.", "No lower state came from starting with parallel spins."]}, "run_times": {"relaxation_and_ground_state": ["The learned potential PET-OMat, first guess at the structure, which DFT may not use (40 atoms): 11 s on 4 vCPUs (AMD EPYC).", "Our DFT code, r²SCAN single point, 3 runs (40 atoms, spin-polarised): from 34 s to 47 s (both of those: 54 k-points, light settings) on 16 vCPUs (Intel Xeon), summing to 2.0 min.", "Our DFT code, r²SCAN single point (40 atoms, 54 k-points, light settings): 32 s on 4 vCPUs (Intel Xeon).", "Our DFT code, r²SCAN relaxation, 2 runs (40 atoms): 53 s (128 k-points, 3 steps) and 62 s (54 k-points, 6 steps) on 16 vCPUs (Intel Xeon).", "Our DFT code, r²SCAN single point with band energies (40 atoms, 5×5×5 k-mesh, bands at 36 k-points): 36 s on 16 vCPUs (Intel Xeon).", "Together these used 75 vCPU-minutes."]}}